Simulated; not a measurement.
{"formula": "Na2OsO4", "space_group": "P-62m", "property": "band gap under pressure", "method": {"name": "r²SCAN, from cells of slightly less and more volume with the shape and atoms relaxed, at 0 K", "program": "dft", "known_error": "In our tests of r²SCAN on nine mostly stiff crystals without moments, the gap's dE/d ln V was on average 1.0 eV from the measured one and its dE/dP 7 meV per GPa, though a soft crystal's error per GPa can be many times that."}, "notes": ["The slopes leave out spin–orbit coupling, which can change them.", "The remaining notes are on the crystal's structure and ground state.", "A real form can lie above another if it is made at high pressure or temperature. DFT can also misrank two forms, as r²SCAN puts rutile above anatase, and hcp Co above bcc."], "caution": "Some of these results are doubtful; see the notes after them.", "values": {"gap_slope_with_pressure_meV_per_GPa": -6.3, "gap_slope_with_log_volume_eV": 0.44, "least_direct_gap_slope_with_log_volume_eV": 0.17, "hydrostatic_bulk_modulus_GPa": 70.2}, "measured": ["Measured: bulk modulus 42.8 GPa (hexagonal, powder, 300 K, high-pressure XRD equation of state)."], "structure": {"cell": {"a": 9.495, "c": 3.159}, "sites": [["Na", "1a", 0, 0, 0], ["Na", "2d", "1/3", "2/3", 0.5], ["Na", "3g", 0.3049, 0, 0.5], ["Os", "3f", 0.6703, 0, 0], ["O", "3g", 0.5425, 0, 0.5], ["O", "3g", 0.8064, 0, 0.5], ["O", "6j", 0.2159, 0.4325, 0]], "relaxed_in": "r²SCAN", "starting_structure": "a calculated one from the Materials Project"}, "ground_state": {"method": "r²SCAN", "program": "dft", "energy_above_hull_meV_per_atom": 10, "band_gap_eV": 0.52, "band_gap_with_spin_orbit_eV": 0.52, "magnetic_order": "none"}, "notes_on_the_results": {"notes": ["With 2% less and more volume (steps of 0.02 in ln V), and the shape and atoms relaxed, the pressure changes by +1.48 and −1.33 GPa, which is a bulk modulus of 70.2 GPa. Each 1% of volume changes a by 0.44% and c by 0.12%.", "The r²SCAN gap changes by −9 meV when squeezed and by +9 meV when stretched, so dE/d ln V is 0.44 eV and dE/dP is −6.3 meV per GPa.", "The least direct gap changes by −4 meV when squeezed and by +3 meV when stretched, so its dE/d ln V is 0.17 eV and its dE/dP is −2.5 meV per GPa.", "Its elastic constants didn't settle whether the structure is mechanically stable, and these results are for it with its symmetry kept.", "A slope of under 1 eV in the volume is within the method's error, so even its sign is unsure.", "The remaining notes are on the crystal's structure and ground state.", "The crystal lies 10 meV per atom above another structure of this formula, one built by analogy with a form of Na₂UO₄, in space group Pba2.", "At its size, the gap in r²SCAN is typically 20 to 40% too narrow, by our tests, and can be under half the real one."]}, "run_times": {"this_property": ["r²SCAN relaxation in a fixed cell, 5 runs (21 atoms, 192 k-points): from 11 s (2 steps) to 24 s (5 steps) on 16 vCPUs (AMD EPYC), summing to 87 s.", "r²SCAN single point with band energies, 3 runs (21 atoms, 160 k-points): from 10 s (bands at 37 k-points) to 14 s (bands at 36 k-points) on 16 vCPUs (AMD EPYC), summing to 35 s.", "Together these used 33 vCPU-minutes."]}}